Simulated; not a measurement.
{"formula": "La8IrPt5", "space_group": "I-4", "property": "relaxed structure and formation energy", "method": {"name": "r²SCAN", "program": "our DFT code", "known_error": "On alloys and other crystals with few anions or none in our tests, it missed measured formation enthalpies by 0.05 eV per atom and volumes by 1.5% on average. Its competing phases and elements may have used any of our builds. Put on one zero, their energies agreed within 0.13 meV per atom in nine of ten, but about one magnetic run in fifty ended in another state."}, "notes": ["A learned potential took the relaxation's first steps, and DFT finished it. No distortion of lower symmetry was looked for, except any that an order of spins or orbitals brings, so the crystal may be unstable against one.", "The values with spin–orbit coupling rest on a further run, with no atom moved. All the others leave it out. In our tests on six compounds, our DFT code and VASP differed by 0.01 eV per atom on average in the coupling's effect on the formation energy.", "The hull is built from a list of measured and predicted phases of these elements, in the same method. Most of those were relaxed by a learned potential and then loosely by DFT, which in a few left the potential's cell as it was.", "In our tests the cohesive energies of 22 transition metals missed by 0.4 eV per atom on average, and a compound carries its elements' errors in proportion.", "The states at the Fermi level are averaged over about 0.1 eV.", "A label such as La1 counts that element's sites, in the structure's order.", "The formation energy is relative to double hcp La, fcc Ir and fcc Pt.", "Our list of phases has no other structure of this formula, so none was compared."], "values": {"formation_energy_eV_per_atom": -1.067, "energy_above_hull_meV_per_atom": 6, "cohesive_energy_eV_per_atom": 5.85, "band_gap_eV": 0.0, "states_at_fermi_level_per_eV_per_atom": 1.04, "unenhanced_sommerfeld_coefficient_mJ_per_K2_per_mol_of_atoms": 2.46, "density_g_per_cm3": 9.95, "volume_Å3_per_atom": 27.17, "magnetic_order": "none", "formation_energy_with_spin_orbit_eV_per_atom": -1.037, "band_gap_with_spin_orbit_eV": 0.0, "states_at_fermi_level_with_spin_orbit_per_eV_per_atom": 0.94, "dimensions_of_bonding": 3, "is_polar": false, "nearest_neighbours_Å": {"La–Ir": 2.85, "La–Pt": 2.91}, "neighbours": {"La1": "5 Pt (3 at 2.91 to 2.94 and 2 at 3.37 to 3.46 Å), 1 Ir at 3.42 Å and 5 La at 3.61 to 4.01 Å", "La2": "1 Ir at 2.85 Å, 5 Pt (2 at 2.93 to 2.95 and 3 at 3.45 to 3.46 Å) and 9 La at 3.65 to 4.25 Å", "Ir": "8 La (4 at 2.85 and 4 at 3.42 Å)", "Pt1": "8 La (4 at 2.93 and 4 at 3.46 Å)", "Pt2": "8 La (4 at 2.91 to 2.95 and 4 at 3.37 to 3.46 Å)"}, "lowest_mixture_of_other_formulas": [{"formula": "La4Pt3", "space_group": "R-3c", "share_of_atoms": 0.5, "formation_energy_eV_per_atom": -1.126, "structure_is_from": "Alexandria"}, {"formula": "LaPt", "space_group": "Cmcm", "share_of_atoms": 0.286, "formation_energy_eV_per_atom": -1.273, "structure_is_from": "the Materials Project"}, {"formula": "La2Ir", "space_group": "Pnma", "share_of_atoms": 0.214, "formation_energy_eV_per_atom": -0.685, "structure_is_from": "Alexandria"}], "energy_above_that_mixture_meV_per_atom": 6}, "structure": {"cell": {"a": 9.098, "c": 9.19}, "sites": [["La", "8g", 0.057, 0.19, 0.3155], ["La", "8g", 0.056, 0.3006, 0.9343], ["Ir", "2a", 0, 0, 0], ["Pt", "2c", 0, 0.5, 0.25], ["Pt", "8g", 0.1207, 0.2493, 0.6239]], "relaxed_in": "r²SCAN", "before_relaxation": {"source": "a calculated one from the Alexandria database", "space_group": "I-4", "cell": {"a": 9.11, "c": 9.188}, "sites": [["La", "8g", 0.058, 0.1887, 0.3139], ["La", "8g", 0.0576, 0.3022, 0.9356], ["Ir", "2a", 0, 0, 0], ["Pt", "2c", 0, 0.5, 0.25], ["Pt", "8g", 0.122, 0.2495, 0.6236]]}}, "notes_on_the_results": {"notes": ["The relaxed crystal is itself among the listed phases, one from Alexandria.", "No lower state came from starting with parallel or opposed spins."]}, "run_times": {"relaxation_and_ground_state": ["The learned potential PET-MAD, first guess at the structure, which DFT may not use (14 atoms): 14 s on 4 vCPUs (AMD EPYC).", "Our DFT code, r²SCAN single point, 2 runs (14 atoms): 40 s (96 k-points, light settings) and 78 s (3×3×3 k-mesh, spin-polarised) on 4 vCPUs (Intel Xeon).", "Our DFT code, r²SCAN single point, 19 runs (14 atoms): from 10 s to 61 s (both of those: 96 k-points, spin-polarised, light settings) on 16 vCPUs, summing to 8.1 min.", "Our DFT code, r²SCAN relaxation (14 atoms, 96 k-points, 5 steps): 14 s on 16 vCPUs (AMD EPYC).", "Our DFT code, r²SCAN single point with band energies (14 atoms, 108 k-points, bands at 89 k-points): 57 s on 16 vCPUs (Intel Xeon).", "Our DFT code, r²SCAN single point with density of states (14 atoms, 4×4×4 k-mesh, 8×8×8 k-mesh for the density of states): 24 s on 16 vCPUs (Intel Xeon).", "Our DFT code, r²SCAN+SOC single point with density of states (14 atoms, 4×4×4 k-mesh, 8×8×8 k-mesh for the density of states): 2.6 min on 16 vCPUs (Intel Xeon).", "Together these used 3.4 vCPU-hours."]}}